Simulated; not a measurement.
{"formula": "YRh2PdGa4", "space_group": "R-3m", "property": "optical response and colour of a metal", "method": {"name": "r²SCAN", "program": "dft", "known_error": "In our tests on 21 metals, its reflectance near 633 nm missed the measured one by 4 percentage points in the median, but by 19 to 28 in copper, TiN and AuAl₂, and in an earlier test by 38 in VN."}, "notes": ["The spectrum is that of independent particles, without local fields or spin–orbit coupling. The free electrons' damping isn't calculated, but taken as 0.1 eV. The transitions between bands are smeared by 0.1 eV, and their lifetimes, which would smooth peaks and dips, are left out.", "A reflectance is a flat surface's at normal incidence, and the colour is that of its mirror reflection in daylight. They and ε are means over polarisations. The film is free-standing and has that mean ε, and the sunlight is AM1.5G. The sphere is far smaller than the wavelength, and a value for a range is a mean over photon energy. The dip is the lowest clear local minimum from 390 to 750 nm, and its place is only rough.", "The lowest plasmon is taken as the first energy at which ε₁ rises through zero with an ε₂ under 2, or under 5 if that zero is sharp. The strongest peak of energy loss can lie far higher. Over 8 eV ε₁ often grazes zero, so the plasmon can be many eV wide, and another zero could have counted. Its energy hasn't been tested against measurement."], "structure": {"cell": {"a": 4.217, "c": 25.799}, "sites": [["Y", "3a", 0, 0, 0], ["Rh", "6c", 0, 0, 0.2322], ["Pd", "3b", 0, 0, 0.5], ["Ga", "6c", 0, 0, 0.1289], ["Ga", "6c", 0, 0, 0.399]], "relaxed_in": "r²SCAN", "starting_structure": "a calculated one from the Alexandria database"}, "values": {"unscreened_plasma_energy_of_free_electrons_eV": 4.59, "least_unscreened_plasma_energy_over_polarisations_eV": 2.79, "polarisation_of_plasmon_and_onset": "across c", "lowest_plasmon_eV": 16.94, "interband_onset_eV": null, "reflectance_percent": {"450 nm": 43, "550 nm": 50, "633 nm": 53, "650 nm": 53}, "permittivity_at_633_nm": {"ε1": -3.2, "ε2": 14}, "dip_in_reflectance": {"wavelength_nm": 420, "reflectance_percent": 41}, "interband_ε2": {"0.5 eV": 58, "0.75 eV": 55, "1 eV": 43, "1.25 eV": 29, "1.5 eV": 18, "2 eV": 14, "3 eV": 11, "5 eV": 6.8}, "plasmonic_quality_−ε1/ε2_at_633_nm": 0.23, "colour_CIELAB": {"L*": 76, "a*": 2, "b*": 7, "C*": 7}, "sunlight_absorbed_by_an_opaque_piece_percent": 40, "daylight_through_a_10_nm_film_percent": 35, "width_of_hyperbolic_range_eV": 0.0, "absorption_of_a_small_sphere_in_water_um2_per_um3": {"400 to 700 nm": 21, "700 to 1350 nm": 5.8}, "mean_interband_ε2_from_800_to_2500_nm": 41}, "ground_state": {"method": "r²SCAN", "program": "dft", "energy_above_hull_meV_per_atom": 98, "magnetic_order": "none"}, "notes_on_the_results": {"notes": ["The free electrons' plasma energy is 4.59 eV (5.3 across c and 2.8 along c). The plasmon is given for light polarised across c, where the crystal conducts best. That polarisation's ε₁ first rises through zero at 2.93 eV, but with an ε₂ of 11 that is too damped to count as a plasmon. The lowest zero that is sharp, or has little loss, is the plasmon at 16.94 eV.", "Up to 8 eV, the mean ε₂ of the transitions between bands has local peaks of 62 at 0.6 eV and 8.2 at 7.2 eV. For light polarised across c, the ε₂ of the transitions between bands is already over 1 at 0.3 eV, the lowest energy that is looked at, so no onset is given. A clear window, in which it stays under 1 just above the plasmon, is looked for only where the plasmon lies under 5 eV.", "At 633 nm, depending on the polarisation, it reflects 56% across c and 48% along c, a contrast of 7 points by the unrounded values.", "The absorption of a small sphere of it in water has no strong, clear peak between 0.5 and 5 eV, but rises to 47 μm² per μm³ by 5 eV. The sphere's plasmon needs ε₁ near −3.5 and a small ε₂.", "From 3.05 eV to 4.48 eV, ε₁ is negative for one polarisation and positive for another, and that is the widest of several such stretches. But to count as hyperbolic it has to be larger in size than ε₂ in both, and no such range is 0.05 eV wide. Within that stretch it comes nearest at 3.36 eV, where ε is −2.9 + 9.7i across c and 2.7 + 8.3i along c."]}, "run_times": {"this_property": ["r²SCAN single point with independent-particle optics (8 atoms, 400 k-points, 119 bands, k·p interpolation between the k-points): 91 s on 4 vCPUs (Intel Xeon)."]}}